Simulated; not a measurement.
{"property": "how strain changes a point defect's energies", "host": "C11b MoSi2", "formula": "MoSi2", "defect": "B on a site of Si", "symbol": "B_Si", "method": "Plane-wave PAW DFT, in a supercell of 108 sites with 6×6×4 k-points, Methfessel–Paxton smearing of 0.2 eV and the defect's own symmetry, at 0 K and without vibrations, dispersion or spin–orbit coupling. It started on that site and was rattled and relaxed, and no other site was searched. PBEsol relaxed the atoms to 0.005 eV/Å without strain, and to 0.01 at each strain of the series. r²SCAN and RPBE each moved the atoms again, without strain. Each method has its own lattice and elastic constants, and its cutoff's middle is 390 eV in PBEsol, 450 eV in r²SCAN and 390 eV in RPBE. Each relaxed cell was searched for lower electronic states of that symmetry. A strained one starts from the unstrained structure and magnetic order, so another form may come lower under strain. Dipoles come from the stress less the perfect supercell's, averaged over the defect's own symmetry.", "known_error": "On about 4×4×4 k-points the main method (PBEsol, or RPBE in Fe, Co and Ni) missed 63 measured volumes of solutes and vacancies in elemental metals by just over 25% of their mean size on average, with every clear sign right, which narrowly fails a mark that was set beforehand. It was worst in iron and for both vacancies that were checked, whose contractions came out about twice the measured ones. No compound was checked. The series' departures from straight lines depend on the k-mesh, and are unsure.", "definitions": "Strain and stress are positive in tension. The conventional cell's a lies along x and its b in the plane of x and y, and tensors are listed as xx, yy, zz, yz, xz and xy. The elastic dipole is minus the formation energy's slope in the strain, with the atoms' chemical potentials fixed. The relaxation volume is that energy's slope in the pressure, where 1 Å³ is 6.24 meV/GPa. It's the crystal's change of volume at a fixed number of sites. An atom's listed neighbours are only its nearest, and may leave out bonds that are over about a tenth longer. Under biaxial strain the crystal is a film on the named plane with a free face, and under uniaxial stress a bar along the named direction with free sides, both by linear elasticity.", "notes": ["In this host the slopes under biaxial strain or uniaxial stress may depend on the k-mesh. In three of eight repeats on a finer k-mesh in non-cubic metals, a single defect's slope under biaxial strain or uniaxial stress moved by 12 to 17%, while its volume held."], "host_crystal": {"space_group": "I4/mmm", "a_b_c_Å": {"PBEsol": [3.19, 3.19, 7.82], "r²SCAN": [3.202, 3.202, 7.818], "RPBE": [3.231, 3.231, 7.904]}, "volume_per_atom_Å3": {"PBEsol": 13.27, "r²SCAN": 13.36, "RPBE": 13.75}, "bulk_modulus_GPa": {"PBEsol": 219, "r²SCAN": 218, "RPBE": 198}, "elastic_constants_in_PBEsol_GPa": {"C11": 416, "C12": 121, "C13": 95, "C33": 523, "C44": 206, "C66": 201}}, "structure_in_PBEsol": {"point_group_within_0.04_Å": "4mm", "in_words": "One B has 1 Si at 2.38 Å, 4 Mo at 2.50 Å and 4 Si at 2.60 Å, and lies on a site of Si, which in the perfect crystal has 10 neighbours at a mean 2.61 Å.", "nearest_atoms_Å": ["B 0.00 0.00 0.00", "Si 0.00 0.00 2.38", "Mo -1.58 1.58 1.14", "Mo 1.58 -1.58 1.14", "Mo 1.58 1.58 1.14", "Mo -1.58 -1.58 1.14", "Si 1.53 -1.53 -1.43", "Si -1.53 1.53 -1.43", "Si -1.53 -1.53 -1.43", "Si 1.53 1.53 -1.43"]}, "Bader_charges_and_volumes_in_PBEsol": "B -0.50 e and 10.3 Å³; the perfect host's Mo +0.04 e and 14.7 Å³; the perfect host's Si -0.02 e and 12.6 Å³", "elastic_dipole_eV": {"PBEsol": [-9.3, -9.3, -4.2, 0.0, 0.0, 0.0], "r²SCAN": [-9.2, -9.2, -3.7, 0.0, 0.0, 0.0], "RPBE": [-8.8, -8.8, -3.7, 0.0, 0.0, 0.0]}, "relaxation_volume_Å3": {"PBEsol": -5.7, "r²SCAN": -5.7, "RPBE": -6.0}, "slopes_of_the_formation_energy": {"meV_per_%_of_biaxial_strain": {"(0 0 1)": {"PBEsol": 170, "r²SCAN": 172, "RPBE": 164}}, "meV_per_%_of_strain_under_uniaxial_stress": {"[1 0 0]": {"PBEsol": 63, "r²SCAN": 65, "RPBE": 62}}}, "agreement_of_the_methods": "Each of the defect's volumes and slopes has 3 methods. Of the 3 that aren't close to zero, they agree on every sign, and their range is a median 5% of the largest size.", "series_in_PBEsol": {"hydrostatic_pressure": {"volume_change_%": [-1.5, 0.0, 1.5], "pressure_GPa": [3.39, 0.0, -3.16], "defect": {"change_in_formation_energy_meV": [-120, 0, 114], "mean_distance_from_B_to_its_5_nearest_Si_Å": [2.538, 2.553, 2.569]}}, "biaxial_strain_on_(0 0 1)": {"strain_%": [-2.0, -1.0, 0.0, 1.0, 2.0], "stress_GPa": [-10.84, -5.22, 0.0, 4.82, 9.27], "volume_change_per_unit_strain": 1.64, "defect": {"change_in_formation_energy_meV": [-358, -175, 0, 165, 320], "mean_distance_from_B_to_its_5_nearest_Si_Å": [2.532, 2.543, 2.553, 2.563, 2.572]}}, "uniaxial_stress_along_[1 0 0]": {"strain_%": [-1.0, 0.0, 1.0], "stress_GPa": [-3.78, 0.0, 3.65], "volume_change_per_unit_strain": 0.61, "defect": {"change_in_formation_energy_meV": [-66, 0, 59], "mean_distance_from_B_to_its_5_nearest_Si_Å": [2.55, 2.553, 2.557]}}}, "run_times": ["PBEsol relaxation, in the DFT code (108 atoms): 14 s on 32 vCPUs (AMD EPYC).", "PBEsol relaxation and search for lower states of the perfect supercell, in the DFT code (108 atoms): 67 s on 32 vCPUs (AMD EPYC).", "PBEsol relaxation and search for lower states, in the DFT code (108 atoms): 146 s on 32 vCPUs (AMD EPYC).", "PBEsol relaxations and searches for lower states under strain of the perfect supercell, in the DFT code, 3 runs (108 atoms): 133 to 243 s each on 32 vCPUs (AMD EPYC).", "PBEsol relaxations and searches for lower states under strain, in the DFT code, 3 runs (108 atoms): 286 to 476 s each on 32 vCPUs (AMD EPYC, Intel Xeon).", "r²SCAN relaxation and search for lower states of the perfect supercell, in the DFT code (108 atoms): 162 s on 32 vCPUs (AMD EPYC).", "r²SCAN relaxation and search for lower states, in the DFT code (108 atoms): 267 s on 32 vCPUs (AMD EPYC).", "RPBE relaxation and search for lower states of the perfect supercell, in the DFT code (108 atoms): 75 s on 32 vCPUs (AMD EPYC).", "RPBE relaxation and search for lower states, in the DFT code (108 atoms): 143 s on 32 vCPUs (AMD EPYC)."]}